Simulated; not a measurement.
{"material": "amorphous Al₀.₆Ta₀.₄O₁.₉ on Ge", "family": "amorphous insulators on silicon, germanium and other cubic channels", "design": {"channel": "Ge", "host": "Al", "guest": "Ta", "share": 0.4, "nitrogen": 0}, "what": "one periodic stack of amorphous Al₀.₆Ta₀.₄O₁.₉ and Ge(001), with two interfaces", "formula": "Al29Ta19Ge88O107", "method": "A stack is periodic, with two abrupt interfaces on Ge(001), and has no native oxide, interlayer, hydrogen or fixed charge. The insulator has just enough extra anions to take the electrons of the faces' cut bonds. The insulator was melted and quenched between the faces by the learned potential PET-MAD, with every mass set to 25 u, under restraints that keep the channel whole, its back bonds free of anions, the anions apart and the film unpolarised. Then r²SCAN relaxed it for up to about eight steps at one k-point, with the channel's inner planes held, and lined up the two sides by the potentials at their atoms. The insulator's edges are medians over 6 cells of the glass alone, which PET-MAD quenched and r²SCAN relaxed. They are from PBE0 with 1/ε∞ of exact exchange, in one snapshot of PET-MAD's zero-point and 300 K vibrations. The channel's edges are HSE06's at r²SCAN's lattice, with the valence edge raised as spin–orbit coupling raises r²SCAN's. The code is our DFT code, but for the channel's lattice and spin–orbit shift and the glass's ε∞, which are VASP's.", "check_against_measurements": {"summary": "This method failed its check, against internal photoemission from one group on 12 channels and photoemission from seven groups on silicon. Between channels, a change in the insulator's conduction edge over the channel's valence edge was 0.68 eV off (root mean square), where 0.5 was allowed and predicting no change gives 0.70. A change of insulator was 0.69 eV off for electrons, against 0.64, and 0.87 for holes, against 0.92. Without silica, both were about twice as far off as predicting no change. Against internal photoemission, the conduction edges of insulators other than silica lay 0.5 eV too low on silicon, on average, and 0.5 eV too high on germanium. Barriers for holes were 0.7 eV too high on average, and Al₂O₃'s and HfO₂'s on silicon 0.9 to 2.3 eV too high. Nine of the alloy channels weren't compared, SiGe among them. The channel's gap, which the barrier for electrons subtracts, is unchecked, as are the density, the permittivity and the bonds.", "properties": {}}, "caveats": ["The potential feels no long-range field, and it sets where the ions near the interface end up, and so the interface's dipole. Melting eight pairs again in r²SCAN moved their mean barriers by up to 0.7 eV, and the standard errors leave that out.", "A stack has a gap if r²SCAN gives it over 0.3 eV at its one k-point. The others are averaged in, and the mean is unsound if they are the majority.", "By our own rule, a cell is partly crystallised if its cations' strongest Bragg peak is over half a perfect crystal's. Glassy ones have 0.15 to 0.4 of it, and some lie between.", "The hybrid's gaps of these glasses can miss those of real films by about 2 eV either way. Silica's is 9.9 eV against a measured 8.9 (Afanas'ev and Stesmans, 2000)."], "against_photoemission": "This very pair wasn't compared. In the check's Al₂O₃ on Ge, the insulator's conduction edge over the channel's valence edge is 0.58 eV above one group's measured value, and the barrier for holes is 0.48 eV above what follows from that group's gap of the insulator. This design may miss by another amount.", "this_stack": {"electron_barrier_ev": 2.229, "hole_barrier_ev": 3.64, "r2scan_gap_at_one_k_point_ev": 0.843}, "mean_of_all_stacks": {"electron_barrier_ev": 2.31, "hole_barrier_ev": 3.56, "percent_with_a_gap": 100.0}, "partly_crystallised": false, "strongest_bragg_peak_of_the_cations": 0.208, "mean_atom_of_the_channel_faces": {"bonds_to_insulator_anions": 2.188, "bonds_to_insulator_cations": 0.125, "bonds_along_the_face": 0.0, "share_with_under_four_bonds": 0.0}, "largest_force_left_ev_angstrom": 0.1, "quench_ps": 14.1, "structure_from_learned_potential": {"lattice_angstrom": [[11.361, 0.0, 0.0], [0.0, 11.361, 0.0], [0.0, 0.0, 31.759]], "sites_fractional": [["Ge", 0.0034, 0.9848, 0.4446], ["Ge", 0.2878, 0.3024, 0.4472], ["Ge", 0.992, 0.4842, 0.4484], ["Ge", 0.3137, 0.771, 0.4548], ["Ge", 0.507, 0.9988, 0.45], ["Ge", 0.765, 0.2567, 0.4417], ["Ge", 0.5049, 0.5007, 0.4327], ["Ge", 0.7804, 0.7898, 0.4522], ["Ge", 0.1341, 0.3837, 0.4016], ["Ge", 0.3782, 0.1313, 0.408], ["Ge", 0.1446, 0.8617, 0.4083], ["Ge", 0.3819, 0.639, 0.3978], ["Ge", 0.6326, 0.3702, 0.3959], ["Ge", 0.8874, 0.1196, 0.4009], ["Ge", 0.635, 0.883, 0.4035], ["Ge", 0.8816, 0.6348, 0.4076], ["Ge", 0.0066, 0.2546, 0.3582], ["Ge", 0.2524, 0.0019, 0.3618], ["Ge", 0.0082, 0.752, 0.3605], ["Ge", 0.2531, 0.5099, 0.3567], ["Ge", 0.4981, 0.2458, 0.3575], ["Ge", 0.7544, 0.0046, 0.3573], ["Ge", 0.5108, 0.7597, 0.3568], ["Ge", 0.759, 0.5084, 0.3586], ["Ge", 0.125, 0.125, 0.313], ["Ge", 0.375, 0.375, 0.313], ["Ge", 0.125, 0.625, 0.313], ["Ge", 0.375, 0.875, 0.313], ["Ge", 0.625, 0.125, 0.313], ["Ge", 0.875, 0.375, 0.313], ["Ge", 0.625, 0.625, 0.313], ["Ge", 0.875, 0.875, 0.313], ["Ge", 0.0, 0.0, 0.2683], ["Ge", 0.25, 0.25, 0.2683], ["Ge", 0.0, 0.5, 0.2683], ["Ge", 0.25, 0.75, 0.2683], ["Ge", 0.5, 0.0, 0.2683], ["Ge", 0.75, 0.25, 0.2683], ["Ge", 0.5, 0.5, 0.2683], ["Ge", 0.75, 0.75, 0.2683], ["Ge", 0.125, 0.375, 0.2236], ["Ge", 0.375, 0.125, 0.2236], ["Ge", 0.125, 0.875, 0.2236], ["Ge", 0.375, 0.625, 0.2236], ["Ge", 0.625, 0.375, 0.2236], ["Ge", 0.875, 0.125, 0.2236], ["Ge", 0.625, 0.875, 0.2236], ["Ge", 0.875, 0.625, 0.2236], ["Ge", 0.0, 0.25, 0.1789], ["Ge", 0.25, 0.0, 0.1789], ["Ge", 0.0, 0.75, 0.1789], ["Ge", 0.25, 0.5, 0.1789], ["Ge", 0.5, 0.25, 0.1789], ["Ge", 0.75, 0.0, 0.1789], ["Ge", 0.5, 0.75, 0.1789], ["Ge", 0.75, 0.5, 0.1789], ["Ge", 0.125, 0.125, 0.1341], ["Ge", 0.375, 0.375, 0.1341], ["Ge", 0.125, 0.625, 0.1341], ["Ge", 0.375, 0.875, 0.1341], ["Ge", 0.625, 0.125, 0.1341], ["Ge", 0.875, 0.375, 0.1341], ["Ge", 0.625, 0.625, 0.1341], ["Ge", 0.875, 0.875, 0.1341], ["Ge", 0.0076, 0.9929, 0.0875], ["Ge", 0.2469, 0.2521, 0.0878], ["Ge", 0.9981, 0.4964, 0.0903], ["Ge", 0.2467, 0.7542, 0.0892], ["Ge", 0.491, 0.0048, 0.0873], ["Ge", 0.7546, 0.2456, 0.0899], ["Ge", 0.4993, 0.4969, 0.0894], ["Ge", 0.7523, 0.747, 0.0894], ["Ge", 0.1065, 0.363, 0.0447], ["Ge", 0.3607, 0.1281, 0.0385], ["Ge", 0.1451, 0.8868, 0.0392], ["Ge", 0.3607, 0.6139, 0.0475], ["Ge", 0.6252, 0.3673, 0.0473], ["Ge", 0.8733, 0.1138, 0.0454], ["Ge", 0.62, 0.8708, 0.0483], ["Ge", 0.8726, 0.6153, 0.0451], ["Ge", 0.9618, 0.253, 0.9926], ["Ge", 0.2582, 0.0463, 0.9729], ["Ge", 0.026, 0.7252, 0.0081], ["Ge", 0.2161, 0.5076, 0.0026], ["Ge", 0.5271, 0.2279, 0.0001], ["Ge", 0.7304, 0.0013, 0.0025], ["Ge", 0.5098, 0.7238, 0.0103], ["Ge", 0.7391, 0.4912, 0.9995], ["O", 0.0031, 0.7733, 0.644], ["O", 0.5276, 0.7172, 0.6379], ["Al", 0.1109, 0.0855, 0.5291], ["O", 0.7189, 0.7255, 0.9187], ["O", 0.2488, 0.7855, 0.7835], ["Al", 0.4239, 0.8618, 0.9268], ["Ta", 0.6036, 0.881, 0.6357], ["Al", 0.9904, 0.0349, 0.7507], ["O", 0.1658, 0.9315, 0.8437], ["O", 0.922, 0.4534, 0.8318], ["O", 0.6031, 0.2005, 0.5687], ["Al", 0.9751, 0.744, 0.7718], ["Al", 0.7533, 0.6573, 0.8108], ["Al", 0.3585, 0.6347, 0.548], ["Al", 0.9272, 0.0395, 0.5717], ["O", 0.8882, 0.8955, 0.4697], ["O", 0.4919, 0.7459, 0.9547], ["Ta", 0.5909, 0.9057, 0.8375], ["O", 0.7005, 0.5226, 0.7914], ["O", 0.6487, 0.4371, 0.5892], ["Al", 0.8819, 0.9935, 0.8244], ["O", 0.3405, 0.6294, 0.6878], ["Ta", 0.0045, 0.5695, 0.8583], ["O", 0.0881, 0.4568, 0.8917], ["O", 0.6189, 0.041, 0.6432], ["O", 0.3164, 0.0974, 0.8241], ["Ta", 0.5245, 0.3261, 0.5935], ["Al", 0.8501, 0.3959, 0.511], ["O", 0.7443, 0.8212, 0.6584], ["O", 0.0599, 0.7227, 0.8905], ["Al", 0.5722, 0.5877, 0.6066], ["O", 0.1188, 0.6183, 0.9825], ["O", 0.6582, 0.1461, 0.7175], ["O", 0.9795, 0.217, 0.6355], ["O", 0.4725, 0.4668, 0.8077], ["O", 0.9917, 0.475, 0.5032], ["Ta", 0.8509, 0.6967, 0.6406], ["Ta", 0.4064, 0.507, 0.8603], ["Al", 0.6344, 0.3954, 0.8101], ["O", 0.2819, 0.5967, 0.8424], ["O", 0.1478, 0.2397, 0.8679], ["Ta", 0.8772, 0.7501, 0.9113], ["O", 0.7596, 0.5229, 0.5252], ["Ta", 0.1934, 0.1963, 0.813], ["O", 0.0633, 0.6458, 0.807], ["O", 0.694, 0.4849, 0.9419], ["Ta", 0.9841, 0.3281, 0.74], ["O", 0.9557, 0.8976, 0.7881], ["Al", 0.7682, 0.541, 0.7335], ["O", 0.9384, 0.9123, 0.8913], ["O", 0.5078, 0.5882, 0.8951], ["O", 0.4091, 0.3975, 0.4565], ["Al", 0.7541, 0.8635, 0.5492], ["O", 0.5626, 0.2943, 0.6554], ["Al", 0.4197, 0.3659, 0.7682], ["O", 0.8602, 0.3747, 0.9767], ["O", 0.2242, 0.3263, 0.4969], ["O", 0.6313, 0.1159, 0.9907], ["O", 0.6037, 0.048, 0.7998], ["O", 0.4081, 0.8898, 0.4704], ["O", 0.1973, 0.0924, 0.6598], ["O", 0.8487, 0.3388, 0.8938], ["Al", 0.021, 0.8439, 0.5903], ["O", 0.4113, 0.4165, 0.7164], ["O", 0.8618, 0.382, 0.452], ["O", 0.6403, 0.5134, 0.7049], ["O", 0.5604, 0.2905, 0.7757], ["O", 0.596, 0.0606, 0.4892], ["O", 0.2282, 0.1621, 0.5514], ["O", 0.7699, 0.9556, 0.9506], ["Ta", 0.8402, 0.0608, 0.91], ["Al", 0.2943, 0.2147, 0.6556], ["O", 0.981, 0.9896, 0.6201], ["Ta", 0.2061, 0.3237, 0.9182], ["O", 0.7547, 0.251, 0.4992], ["O", 0.8663, 0.3628, 0.5661], ["O", 0.0647, 0.7339, 0.729], ["Al", 0.9451, 0.4227, 0.9279], ["O", 0.4299, 0.3674, 0.5456], ["Al", 0.9847, 0.2833, 0.5881], ["O", 0.4389, 0.8978, 0.811], ["O", 0.5857, 0.5929, 0.4657], ["O", 0.1011, 0.7122, 0.5744], ["O", 0.4365, 0.9018, 0.6605], ["O", 0.2539, 0.5333, 0.7581], ["O", 0.2277, 0.8534, 0.6683], ["Ta", 0.6885, 0.1607, 0.7737], ["O", 0.9114, 0.5731, 0.9155], ["O", 0.1444, 0.9799, 0.9411], ["O", 0.3545, 0.2698, 0.6082], ["O", 0.1208, 0.073, 0.7805], ["O", 0.9346, 0.5578, 0.6033], ["O", 0.4755, 0.4869, 0.6314], ["O", 0.5467, 0.2963, 0.9496], ["Al", 0.6809, 0.1318, 0.5277], ["O", 0.7158, 0.7646, 0.5058], ["O", 0.8629, 0.6856, 0.8499], ["O", 0.9392, 0.7766, 0.9651], ["O", 0.284, 0.3028, 0.7822], ["Al", 0.0813, 0.8288, 0.6888], ["O", 0.0481, 0.9508, 0.5479], ["O", 0.8368, 0.6725, 0.7642], ["O", 0.6415, 0.7591, 0.8203], ["O", 0.2593, 0.1889, 0.9454], ["Ta", 0.2654, 0.3253, 0.5551], ["O", 0.0169, 0.2818, 0.7966], ["O", 0.3297, 0.7217, 0.5935], ["O", 0.6016, 0.3782, 0.8656], ["O", 0.6224, 0.8698, 0.5785], ["O", 0.3389, 0.3722, 0.8819], ["Al", 0.5603, 0.1503, 0.6754], ["O", 0.8401, 0.3962, 0.7361], ["O", 0.236, 0.3393, 0.6772], ["Al", 0.5309, 0.4372, 0.6814], ["Al", 0.2165, 0.6416, 0.7935], ["Al", 0.8971, 0.2912, 0.8397], ["Al", 0.6051, 0.6313, 0.936], ["O", 0.2574, 0.5176, 0.5612], ["Al", 0.3119, 0.9953, 0.6836], ["Ta", 0.287, 0.9407, 0.7939], ["O", 0.5306, 0.9044, 0.8906], ["O", 0.7516, 0.9603, 0.8526], ["Ta", 0.1093, 0.5594, 0.5937], ["O", 0.7568, 0.2836, 0.8116], ["O", 0.3075, 0.6881, 0.5002], ["Ta", 0.2415, 0.4885, 0.7012], ["O", 0.0942, 0.0767, 0.4748], ["O", 0.5203, 0.6207, 0.5526], ["O", 0.9878, 0.1684, 0.5499], ["O", 0.87, 0.8089, 0.579], ["O", 0.1631, 0.5616, 0.6478], ["O", 0.0554, 0.3241, 0.9504], ["Ta", 0.1423, 0.8688, 0.8953], ["O", 0.8449, 0.0815, 0.7754], ["O", 0.8461, 0.605, 0.6862], ["O", 0.994, 0.1757, 0.7163], ["O", 0.3887, 0.9726, 0.9617], ["O", 0.7074, 0.1623, 0.9046], ["O", 0.913, 0.1272, 0.8551], ["O", 0.6182, 0.6151, 0.9938], ["O", 0.7255, 0.6292, 0.6044], ["O", 0.0787, 0.4446, 0.7192], ["O", 0.0229, 0.9681, 0.7017], ["Ta", 0.3571, 0.748, 0.6493], ["Al", 0.7952, 0.4978, 0.581], ["Ta", 0.676, 0.327, 0.9131], ["O", 0.9255, 0.1436, 0.9489], ["Al", 0.0339, 0.0917, 0.6618], ["O", 0.3096, 0.9825, 0.7382], ["O", 0.4072, 0.1282, 0.6793], ["O", 0.7856, 0.0214, 0.5471], ["Al", 0.6405, 0.6194, 0.515], ["O", 0.1111, 0.3749, 0.5817], ["O", 0.2919, 0.8124, 0.9045], ["O", 0.2719, 0.4415, 0.9565]]}, "structure_after_r2scan": {"lattice_angstrom": [[11.361, 0.0, 0.0], [0.0, 11.361, 0.0], [0.0, 0.0, 31.759]], "sites_fractional": [["Ge", 0.9993, 0.9814, 0.444], ["Ge", 0.2854, 0.3, 0.4457], ["Ge", 0.9898, 0.4817, 0.4486], ["Ge", 0.3092, 0.768, 0.4524], ["Ge", 0.5016, 0.9946, 0.4488], ["Ge", 0.7643, 0.2547, 0.4407], ["Ge", 0.501, 0.4957, 0.4321], ["Ge", 0.7778, 0.7882, 0.4509], ["Ge", 0.1311, 0.3819, 0.4017], ["Ge", 0.3765, 0.1298, 0.4078], ["Ge", 0.1412, 0.8608, 0.4077], ["Ge", 0.3815, 0.6353, 0.397], ["Ge", 0.6305, 0.367, 0.3961], ["Ge", 0.8848, 0.1165, 0.4008], ["Ge", 0.6315, 0.8807, 0.4033], ["Ge", 0.88, 0.632, 0.4081], ["Ge", 0.0039, 0.2526, 0.3578], ["Ge", 0.251, 0.0006, 0.3611], ["Ge", 0.0061, 0.7501, 0.3599], ["Ge", 0.2505, 0.5077, 0.3563], ["Ge", 0.4963, 0.2443, 0.3569], ["Ge", 0.7518, 0.0022, 0.3567], ["Ge", 0.5094, 0.7576, 0.3559], ["Ge", 0.7572, 0.5057, 0.3585], ["Ge", 0.125, 0.125, 0.313], ["Ge", 0.375, 0.375, 0.313], ["Ge", 0.125, 0.625, 0.313], ["Ge", 0.375, 0.875, 0.313], ["Ge", 0.625, 0.125, 0.313], ["Ge", 0.875, 0.375, 0.313], ["Ge", 0.625, 0.625, 0.313], ["Ge", 0.875, 0.875, 0.313], ["Ge", 0.0, 0.0, 0.2683], ["Ge", 0.25, 0.25, 0.2683], ["Ge", 0.0, 0.5, 0.2683], ["Ge", 0.25, 0.75, 0.2683], ["Ge", 0.5, 0.0, 0.2683], ["Ge", 0.75, 0.25, 0.2683], ["Ge", 0.5, 0.5, 0.2683], ["Ge", 0.75, 0.75, 0.2683], ["Ge", 0.125, 0.375, 0.2236], ["Ge", 0.375, 0.125, 0.2236], ["Ge", 0.125, 0.875, 0.2236], ["Ge", 0.375, 0.625, 0.2236], ["Ge", 0.625, 0.375, 0.2236], ["Ge", 0.875, 0.125, 0.2236], ["Ge", 0.625, 0.875, 0.2236], ["Ge", 0.875, 0.625, 0.2236], ["Ge", 0.0, 0.25, 0.1789], ["Ge", 0.25, 0.0, 0.1789], ["Ge", 0.0, 0.75, 0.1789], ["Ge", 0.25, 0.5, 0.1789], ["Ge", 0.5, 0.25, 0.1789], ["Ge", 0.75, 0.0, 0.1789], ["Ge", 0.5, 0.75, 0.1789], ["Ge", 0.75, 0.5, 0.1789], ["Ge", 0.125, 0.125, 0.1341], ["Ge", 0.375, 0.375, 0.1341], ["Ge", 0.125, 0.625, 0.1341], ["Ge", 0.375, 0.875, 0.1341], ["Ge", 0.625, 0.125, 0.1341], ["Ge", 0.875, 0.375, 0.1341], ["Ge", 0.625, 0.625, 0.1341], ["Ge", 0.875, 0.875, 0.1341], ["Ge", 0.0082, 0.9935, 0.0876], ["Ge", 0.2464, 0.2531, 0.0882], ["Ge", 0.9961, 0.4979, 0.0903], ["Ge", 0.2452, 0.7562, 0.089], ["Ge", 0.4909, 0.0058, 0.0875], ["Ge", 0.7537, 0.2466, 0.0899], ["Ge", 0.4986, 0.4986, 0.0899], ["Ge", 0.751, 0.748, 0.0898], ["Ge", 0.1078, 0.3655, 0.0448], ["Ge", 0.3627, 0.1319, 0.0386], ["Ge", 0.1446, 0.8905, 0.0379], ["Ge", 0.3621, 0.6173, 0.0472], ["Ge", 0.6258, 0.3713, 0.0472], ["Ge", 0.8754, 0.1167, 0.0449], ["Ge", 0.6212, 0.8737, 0.0479], ["Ge", 0.8704, 0.6179, 0.0447], ["Ge", 0.9634, 0.2588, 0.9934], ["Ge", 0.2585, 0.0461, 0.9746], ["Ge", 0.0247, 0.7276, 0.0094], ["Ge", 0.2163, 0.5109, 0.0039], ["Ge", 0.5289, 0.2318, 0.0007], ["Ge", 0.7307, 0.0059, 0.0031], ["Ge", 0.5116, 0.7266, 0.0104], ["Ge", 0.739, 0.4936, 0.9995], ["O", 0.9971, 0.7714, 0.6429], ["O", 0.5206, 0.714, 0.6365], ["Al", 0.1052, 0.0831, 0.5286], ["O", 0.7209, 0.7279, 0.9193], ["O", 0.2515, 0.7838, 0.7838], ["Al", 0.4241, 0.8645, 0.9266], ["Ta", 0.598, 0.8771, 0.6339], ["Al", 0.9883, 0.0363, 0.7491], ["O", 0.168, 0.9325, 0.843], ["O", 0.9222, 0.4556, 0.8316], ["O", 0.5978, 0.1963, 0.5677], ["Al", 0.9743, 0.7462, 0.7709], ["Al", 0.7545, 0.6589, 0.81], ["Al", 0.3525, 0.6314, 0.5455], ["Al", 0.9208, 0.037, 0.5708], ["O", 0.8825, 0.8948, 0.4697], ["O", 0.4937, 0.7502, 0.9548], ["Ta", 0.5914, 0.907, 0.8365], ["O", 0.6999, 0.5248, 0.7907], ["O", 0.6425, 0.4337, 0.5885], ["Al", 0.8779, 0.9999, 0.8221], ["O", 0.3325, 0.6285, 0.6863], ["Ta", 0.0059, 0.5713, 0.858], ["O", 0.0886, 0.4584, 0.8917], ["O", 0.6144, 0.0366, 0.6426], ["O", 0.3148, 0.0968, 0.8226], ["Ta", 0.519, 0.322, 0.5922], ["Al", 0.8453, 0.3942, 0.5102], ["O", 0.7373, 0.8168, 0.6573], ["O", 0.0597, 0.7266, 0.8899], ["Al", 0.5648, 0.5846, 0.6048], ["O", 0.1166, 0.6193, 0.9844], ["O", 0.6491, 0.1431, 0.7171], ["O", 0.9732, 0.2172, 0.6349], ["O", 0.4709, 0.4698, 0.8064], ["O", 0.988, 0.4735, 0.5038], ["Ta", 0.8451, 0.6934, 0.639], ["Ta", 0.4082, 0.5089, 0.8599], ["Al", 0.631, 0.3981, 0.8091], ["O", 0.2807, 0.595, 0.8417], ["O", 0.1507, 0.2408, 0.8678], ["Ta", 0.8787, 0.754, 0.911], ["O", 0.7541, 0.5208, 0.5242], ["Ta", 0.1914, 0.1962, 0.8125], ["O", 0.0627, 0.6488, 0.8064], ["O", 0.695, 0.4865, 0.942], ["Ta", 0.9802, 0.3276, 0.7385], ["O", 0.9521, 0.9004, 0.7867], ["Al", 0.764, 0.5405, 0.7326], ["O", 0.9401, 0.9165, 0.8929], ["O", 0.5078, 0.5922, 0.8949], ["O", 0.4035, 0.3964, 0.4573], ["Al", 0.749, 0.8616, 0.5474], ["O", 0.5563, 0.2909, 0.6545], ["Al", 0.4156, 0.3697, 0.7673], ["O", 0.8637, 0.3819, 0.9778], ["O", 0.2205, 0.317, 0.4961], ["O", 0.633, 0.1208, 0.9912], ["O", 0.6042, 0.0539, 0.8009], ["O", 0.4006, 0.8878, 0.4692], ["O", 0.1914, 0.0907, 0.6586], ["O", 0.8473, 0.3423, 0.8937], ["Al", 0.0146, 0.8409, 0.589], ["O", 0.4066, 0.4162, 0.7151], ["O", 0.8596, 0.38, 0.4522], ["O", 0.636, 0.5076, 0.7046], ["O", 0.557, 0.2935, 0.7747], ["O", 0.5884, 0.0536, 0.4895], ["O", 0.2211, 0.1579, 0.5526], ["O", 0.7699, 0.9611, 0.9508], ["Ta", 0.8409, 0.0641, 0.9098], ["Al", 0.2883, 0.2125, 0.6549], ["O", 0.9735, 0.9885, 0.6195], ["Ta", 0.2067, 0.3258, 0.9189], ["O", 0.7488, 0.2478, 0.4981], ["O", 0.8597, 0.3602, 0.5652], ["O", 0.0646, 0.7353, 0.7282], ["Al", 0.9449, 0.4253, 0.9277], ["O", 0.4237, 0.3642, 0.545], ["Al", 0.9779, 0.2809, 0.5869], ["O", 0.4413, 0.9009, 0.8084], ["O", 0.5789, 0.5906, 0.4651], ["O", 0.0935, 0.7094, 0.5728], ["O", 0.4303, 0.8987, 0.6585], ["O", 0.251, 0.5316, 0.7571], ["O", 0.2215, 0.8524, 0.6658], ["Ta", 0.6847, 0.1649, 0.7725], ["O", 0.9134, 0.5756, 0.9151], ["O", 0.1457, 0.9837, 0.9406], ["O", 0.3484, 0.2688, 0.6078], ["O", 0.117, 0.0744, 0.7798], ["O", 0.9273, 0.5557, 0.6021], ["O", 0.4694, 0.4844, 0.6305], ["O", 0.5479, 0.2993, 0.9496], ["Al", 0.6749, 0.1284, 0.5261], ["O", 0.7118, 0.7619, 0.5046], ["O", 0.8627, 0.6865, 0.8497], ["O", 0.9399, 0.7756, 0.9648], ["O", 0.2824, 0.3041, 0.7828], ["Al", 0.0763, 0.8282, 0.687], ["O", 0.0423, 0.9488, 0.5477], ["O", 0.8372, 0.6733, 0.7634], ["O", 0.6425, 0.7608, 0.8191], ["O", 0.2569, 0.1921, 0.9473], ["Ta", 0.2589, 0.3211, 0.5539], ["O", 0.0136, 0.284, 0.7953], ["O", 0.3225, 0.7169, 0.5913], ["O", 0.5976, 0.3834, 0.8648], ["O", 0.6177, 0.8664, 0.5769], ["O", 0.3399, 0.3766, 0.883], ["Al", 0.5546, 0.1466, 0.6741], ["O", 0.8354, 0.3942, 0.7357], ["O", 0.2295, 0.3353, 0.6782], ["Al", 0.5265, 0.4342, 0.68], ["Al", 0.2157, 0.6403, 0.7929], ["Al", 0.8942, 0.295, 0.8387], ["Al", 0.6055, 0.635, 0.9357], ["O", 0.2509, 0.514, 0.5591], ["Al", 0.3061, 0.9919, 0.6812], ["Ta", 0.2873, 0.9403, 0.7922], ["O", 0.5285, 0.9051, 0.8892], ["O", 0.7529, 0.9606, 0.8522], ["Ta", 0.103, 0.5558, 0.5909], ["O", 0.7532, 0.2871, 0.8113], ["O", 0.3007, 0.6858, 0.4984], ["Ta", 0.2357, 0.4872, 0.7], ["O", 0.0889, 0.0737, 0.4747], ["O", 0.5143, 0.6176, 0.5512], ["O", 0.9814, 0.1658, 0.5493], ["O", 0.8632, 0.8068, 0.5782], ["O", 0.1561, 0.555, 0.6452], ["O", 0.0543, 0.3261, 0.9502], ["Ta", 0.1431, 0.8726, 0.8951], ["O", 0.8426, 0.0863, 0.7739], ["O", 0.8397, 0.605, 0.6856], ["O", 0.9912, 0.1752, 0.7149], ["O", 0.39, 0.9766, 0.9611], ["O", 0.7066, 0.1661, 0.9037], ["O", 0.9112, 0.1309, 0.854], ["O", 0.6181, 0.6169, 0.9935], ["O", 0.7183, 0.6255, 0.6035], ["O", 0.0727, 0.4474, 0.7188], ["O", 0.0189, 0.9671, 0.7005], ["Ta", 0.3505, 0.7452, 0.647], ["Al", 0.7884, 0.4951, 0.5797], ["Ta", 0.674, 0.3297, 0.912], ["O", 0.9225, 0.1482, 0.9489], ["Al", 0.028, 0.0906, 0.6603], ["O", 0.3036, 0.9791, 0.7361], ["O", 0.4014, 0.1247, 0.678], ["O", 0.7799, 0.0193, 0.5461], ["Al", 0.6357, 0.6182, 0.5135], ["O", 0.1047, 0.3714, 0.5804], ["O", 0.2915, 0.8138, 0.9052], ["O", 0.2691, 0.444, 0.9573]]}, "definitions": "The barrier for holes is the channel's valence edge less the insulator's, and that for electrons is the insulator's conduction edge less the channel's. By our own rule, the glass's valence edge passes over one filled level for every 20 anions, which in oxides usually puts it 0.2 to 0.7 eV under the highest, and with nitrogen can put it further. Its conduction edge passes over up to as many empty levels that are spread over fewer than ten atoms.", "run_times": ["r²SCAN and HSE06 on the channel's crystal in our DFT code (8 atoms): 44 s on 16 vCPUs (Intel Xeon).", "melt, quench and vibrations of the glass with PET-MAD, 6 runs (110 atoms): 2,132 to 2,252 s each on 4 vCPUs (AMD EPYC).", "r²SCAN relaxation of the glass in our DFT code, 6 runs (110 atoms): 205 to 323 s each on 16 vCPUs (AMD EPYC, Intel Xeon).", "levels of the glass in our DFT code, once with HSE06 and twice with dielectric-dependent PBE0, 6 runs (110 atoms): 183 to 778 s each on 16 vCPUs (AMD EPYC, Intel Xeon).", "melt and quench of the insulator on the channel with PET-MAD, 10 runs (243 atoms): 1,032 to 1,824 s each on 16 vCPUs (AMD EPYC).", "r²SCAN relaxation of the stack in our DFT code, 10 runs (243 atoms): 218 to 941 s each on 16 vCPUs (AMD EPYC, Intel Xeon)."]}